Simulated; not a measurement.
{"formula": "La12SnSi6", "space_group": "Im-3", "property": "electric field gradients and quadrupole couplings", "method": {"name": "r²SCAN", "program": "dft", "known_error": "In our tests on 74 crystals, 83 quadrupole couplings of various elements lay typically 10% from the measured ones, and within 25% four times in five, though small ones can be far off."}, "notes": ["The gradients are for atoms at rest. Vzz is the tensor's principal value of largest size. A coupling is the size of eQVzz/h, for the isotope's tabulated quadrupole moment Q (Stone, IAEA, INDC(NDS)-0833, 2021).", "Spin–orbit coupling is left out, which can move the gradients at and beside Sn. In our tests it moved some heavy elements' by next to nothing, and Bi's in Bi₂Se₃ by over half."], "caution": "Some of these results are doubtful; see the notes after them.", "values": {"sites": {"La": {"Vzz_1e21_V_per_m2": 10.7, "asymmetry": 0.32, "Vzz_axis": "along ⟨100⟩", "isotope": "139La", "quadrupole_coupling_size_MHz": 53.3, "highest_NQR_line_MHz": 11.3}, "Sn": {"Vzz_1e21_V_per_m2": 0.0}, "Si": {"Vzz_1e21_V_per_m2": -1.86, "asymmetry": 0.07}}}, "structure": {"cell": {"a": 10.53}, "sites": [["La", "24g", 0, 0.1895, 0.298], ["Sn", "2a", 0, 0, 0], ["Si", "12e", 0.1112, 0, 0.5]], "relaxed_in": "r²SCAN", "starting_structure": "a calculated one from the Alexandria database"}, "ground_state": {"method": "r²SCAN", "program": "dft", "energy_above_hull_meV_per_atom": 53, "magnetic_order": "none"}, "notes_on_the_results": {"notes": ["At Si, a coarser mesh of k-points may change the gradient by up to a quarter, or by 0.04 × 10²¹ V/m² where it is small."]}, "run_times": {"this_property": ["r²SCAN single point with electric field gradients, 2 runs (19 atoms): 10 s (6×6×6 k-mesh) and 16 s (7×7×7 k-mesh) on 16 vCPUs (AMD EPYC)."]}}